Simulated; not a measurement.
{"material": "amorphous Y₀.₈Al₀.₂O₁.₅ on Si", "family": "amorphous insulators on silicon, germanium and other cubic channels", "design": {"channel": "Si", "host": "Y", "guest": "Al", "share": 0.2, "nitrogen": 0}, "what": "one periodic stack of amorphous Y₀.₈Al₀.₂O₁.₅ and Si(001), with two interfaces", "formula": "Al9Y37O85Si88", "method": "A stack is periodic, with two abrupt interfaces on Si(001), and has no native oxide, interlayer, hydrogen or fixed charge. The insulator has just enough extra anions to take the electrons of the faces' cut bonds. The insulator was melted and quenched between the faces by the learned potential PET-MAD, with every mass set to 25 u, under restraints that keep the channel whole, its back bonds free of anions, the anions apart and the film unpolarised. Then r²SCAN relaxed it for up to about eight steps at one k-point, with the channel's inner planes held, and lined up the two sides by the potentials at their atoms. The insulator's edges are medians over 6 cells of the glass alone, which PET-MAD quenched and r²SCAN relaxed. They are from PBE0 with 1/ε∞ of exact exchange, in one snapshot of PET-MAD's zero-point and 300 K vibrations. The channel's edges are HSE06's at r²SCAN's lattice, with the valence edge raised as spin–orbit coupling raises r²SCAN's. The code is our DFT code, but for the channel's lattice and spin–orbit shift and the glass's ε∞, which are VASP's.", "check_against_measurements": {"summary": "This method failed its check, against internal photoemission from one group on 12 channels and photoemission from seven groups on silicon. Between channels, a change in the insulator's conduction edge over the channel's valence edge was 0.68 eV off (root mean square), where 0.5 was allowed and predicting no change gives 0.70. A change of insulator was 0.69 eV off for electrons, against 0.64, and 0.87 for holes, against 0.92. Without silica, both were about twice as far off as predicting no change. Against internal photoemission, the conduction edges of insulators other than silica lay 0.5 eV too low on silicon, on average, and 0.5 eV too high on germanium. Barriers for holes were 0.7 eV too high on average, and Al₂O₃'s and HfO₂'s on silicon 0.9 to 2.3 eV too high. Nine of the alloy channels weren't compared, SiGe among them. The channel's gap, which the barrier for electrons subtracts, is unchecked, as are the density, the permittivity and the bonds.", "properties": {}}, "caveats": ["The potential feels no long-range field, and it sets where the ions near the interface end up, and so the interface's dipole. Melting eight pairs again in r²SCAN moved their mean barriers by up to 0.7 eV, and the standard errors leave that out.", "A stack has a gap if r²SCAN gives it over 0.3 eV at its one k-point. The others are averaged in, and the mean is unsound if they are the majority.", "By our own rule, a cell is partly crystallised if its cations' strongest Bragg peak is over half a perfect crystal's. Glassy ones have 0.15 to 0.4 of it, and some lie between.", "The hybrid's gaps of these glasses can miss those of real films by about 2 eV either way. Silica's is 9.9 eV against a measured 8.9 (Afanas'ev and Stesmans, 2000)."], "against_photoemission": "This very pair wasn't compared. In the check's Y₂O₃ on Si, the insulator's conduction edge over the channel's valence edge is 0.13 eV below the median of 2 series of measurements (whose values span 0.4 eV), and the barrier for holes is 0.14 eV below the median of 2 series of measurements (whose values span 0.8 eV). This design may miss by another amount.", "this_stack": {"electron_barrier_ev": 1.831, "hole_barrier_ev": 3.151, "r2scan_gap_at_one_k_point_ev": 1.196}, "mean_of_all_stacks": {"electron_barrier_ev": 2.044, "hole_barrier_ev": 2.935, "percent_with_a_gap": 80.0}, "partly_crystallised": false, "strongest_bragg_peak_of_the_cations": 0.204, "mean_atom_of_the_channel_faces": {"bonds_to_insulator_anions": 2.0, "bonds_to_insulator_cations": 0.0, "bonds_along_the_face": 0.0, "share_with_under_four_bonds": 0.0}, "largest_force_left_ev_angstrom": 0.079, "quench_ps": 13.8, "structure_from_learned_potential": {"lattice_angstrom": [[10.88, 0.0, 0.0], [0.0, 10.88, 0.0], [0.0, 0.0, 31.397]], "sites_fractional": [["Si", 0.9692, 0.9789, 0.4404], ["Si", 0.2545, 0.2735, 0.4343], ["Si", 0.0166, 0.5114, 0.4318], ["Si", 0.2075, 0.7318, 0.4417], ["Si", 0.5101, 0.024, 0.4358], ["Si", 0.7202, 0.2293, 0.438], ["Si", 0.4648, 0.4728, 0.4342], ["Si", 0.762, 0.7691, 0.4328], ["Si", 0.1254, 0.3787, 0.3871], ["Si", 0.368, 0.1286, 0.3922], ["Si", 0.1131, 0.8738, 0.3943], ["Si", 0.3631, 0.6302, 0.396], ["Si", 0.616, 0.3709, 0.3917], ["Si", 0.8681, 0.124, 0.3945], ["Si", 0.6199, 0.8811, 0.3917], ["Si", 0.8718, 0.6251, 0.3907], ["Si", 0.9959, 0.2468, 0.3482], ["Si", 0.2452, 0.9975, 0.3495], ["Si", 0.9981, 0.7495, 0.347], ["Si", 0.2521, 0.5055, 0.3465], ["Si", 0.4954, 0.2468, 0.3467], ["Si", 0.7489, 0.0003, 0.3475], ["Si", 0.4958, 0.7489, 0.3498], ["Si", 0.7457, 0.497, 0.3481], ["Si", 0.125, 0.125, 0.3032], ["Si", 0.375, 0.375, 0.3032], ["Si", 0.125, 0.625, 0.3032], ["Si", 0.375, 0.875, 0.3032], ["Si", 0.625, 0.125, 0.3032], ["Si", 0.875, 0.375, 0.3032], ["Si", 0.625, 0.625, 0.3032], ["Si", 0.875, 0.875, 0.3032], ["Si", 0.0, 0.0, 0.2599], ["Si", 0.25, 0.25, 0.2599], ["Si", 0.0, 0.5, 0.2599], ["Si", 0.25, 0.75, 0.2599], ["Si", 0.5, 0.0, 0.2599], ["Si", 0.75, 0.25, 0.2599], ["Si", 0.5, 0.5, 0.2599], ["Si", 0.75, 0.75, 0.2599], ["Si", 0.125, 0.375, 0.2166], ["Si", 0.375, 0.125, 0.2166], ["Si", 0.125, 0.875, 0.2166], ["Si", 0.375, 0.625, 0.2166], ["Si", 0.625, 0.375, 0.2166], ["Si", 0.875, 0.125, 0.2166], ["Si", 0.625, 0.875, 0.2166], ["Si", 0.875, 0.625, 0.2166], ["Si", 0.0, 0.25, 0.1733], ["Si", 0.25, 0.0, 0.1733], ["Si", 0.0, 0.75, 0.1733], ["Si", 0.25, 0.5, 0.1733], ["Si", 0.5, 0.25, 0.1733], ["Si", 0.75, 0.0, 0.1733], ["Si", 0.5, 0.75, 0.1733], ["Si", 0.75, 0.5, 0.1733], ["Si", 0.125, 0.125, 0.1299], ["Si", 0.375, 0.375, 0.1299], ["Si", 0.125, 0.625, 0.1299], ["Si", 0.375, 0.875, 0.1299], ["Si", 0.625, 0.125, 0.1299], ["Si", 0.875, 0.375, 0.1299], ["Si", 0.625, 0.625, 0.1299], ["Si", 0.875, 0.875, 0.1299], ["Si", 0.0009, 0.9963, 0.0832], ["Si", 0.2543, 0.2468, 0.0865], ["Si", 0.0027, 0.4989, 0.0874], ["Si", 0.2484, 0.7508, 0.086], ["Si", 0.5084, 0.9925, 0.0881], ["Si", 0.7565, 0.2442, 0.0847], ["Si", 0.5033, 0.496, 0.0859], ["Si", 0.7539, 0.749, 0.0843], ["Si", 0.1276, 0.3728, 0.0445], ["Si", 0.3834, 0.1151, 0.0465], ["Si", 0.127, 0.8718, 0.0384], ["Si", 0.3769, 0.6241, 0.0446], ["Si", 0.6327, 0.3734, 0.0417], ["Si", 0.8791, 0.1184, 0.0369], ["Si", 0.6293, 0.8746, 0.0403], ["Si", 0.8888, 0.6273, 0.0418], ["Si", 0.9928, 0.2691, 0.998], ["Si", 0.2817, 0.9779, 0.0003], ["Si", 0.0283, 0.7243, 0.9919], ["Si", 0.2345, 0.5161, 0.0028], ["Si", 0.524, 0.2185, 0.0036], ["Si", 0.7305, 0.0143, 0.9917], ["Si", 0.4832, 0.7622, 0.0005], ["Si", 0.7881, 0.4806, 0.0009], ["O", 0.2636, 0.0527, 0.5688], ["Al", 0.1533, 0.8027, 0.7258], ["Y", 0.0551, 0.5413, 0.5343], ["O", 0.032, 0.256, 0.8087], ["O", 0.4419, 0.5481, 0.8944], ["O", 0.1162, 0.1564, 0.7246], ["O", 0.7799, 0.342, 0.7714], ["Y", 0.0846, 0.4688, 0.8177], ["O", 0.1103, 0.6152, 0.4541], ["O", 0.6888, 0.5554, 0.8694], ["O", 0.9259, 0.969, 0.8279], ["O", 0.764, 0.9619, 0.9439], ["O", 0.179, 0.3771, 0.8796], ["O", 0.6781, 0.9694, 0.5509], ["O", 0.0251, 0.8892, 0.7506], ["O", 0.6495, 0.1224, 0.6348], ["Y", 0.5741, 0.1279, 0.8933], ["Y", 0.7575, 0.0717, 0.8088], ["O", 0.536, 0.3036, 0.7067], ["Al", 0.1166, 0.1089, 0.6708], ["O", 0.8215, 0.3636, 0.5823], ["Y", 0.2141, 0.5902, 0.6197], ["Y", 0.4216, 0.4508, 0.5402], ["O", 0.247, 0.0478, 0.9566], ["O", 0.2976, 0.1677, 0.7907], ["O", 0.2244, 0.9028, 0.8224], ["O", 0.7784, 0.2889, 0.4812], ["Al", 0.538, 0.5774, 0.8511], ["O", 0.0552, 0.2413, 0.9521], ["Y", 0.2412, 0.2428, 0.5959], ["O", 0.5335, 0.8543, 0.6779], ["O", 0.2812, 0.8888, 0.7052], ["O", 0.1427, 0.4237, 0.6597], ["O", 0.3641, 0.4221, 0.6122], ["Y", 0.6515, 0.9211, 0.6206], ["Y", 0.6628, 0.1506, 0.701], ["O", 0.6268, 0.1241, 0.9811], ["O", 0.0156, 0.0341, 0.4864], ["Y", 0.9798, 0.7985, 0.6258], ["O", 0.5889, 0.2045, 0.822], ["O", 0.2494, 0.5585, 0.551], ["O", 0.0962, 0.0656, 0.8813], ["Y", 0.8972, 0.7839, 0.8014], ["O", 0.0329, 0.6672, 0.8355], ["O", 0.4822, 0.8087, 0.763], ["O", 0.3068, 0.4056, 0.7396], ["Y", 0.7185, 0.4461, 0.7131], ["O", 0.2964, 0.4548, 0.9605], ["O", 0.1348, 0.6159, 0.9802], ["Y", 0.4093, 0.2902, 0.8276], ["O", 0.7087, 0.7049, 0.4752], ["O", 0.2223, 0.7615, 0.8867], ["O", 0.5636, 0.5825, 0.7209], ["O", 0.2084, 0.7126, 0.7681], ["Y", 0.6154, 0.8201, 0.9037], ["O", 0.9699, 0.7613, 0.946], ["Al", 0.4379, 0.9059, 0.7201], ["O", 0.4462, 0.9748, 0.4783], ["O", 0.0153, 0.586, 0.6021], ["Y", 0.3141, 0.9317, 0.6308], ["O", 0.8411, 0.6481, 0.7475], ["Y", 0.673, 0.7578, 0.7192], ["Y", 0.343, 0.1981, 0.7254], ["Y", 0.7724, 0.5641, 0.6007], ["O", 0.7474, 0.5331, 0.9546], ["O", 0.6369, 0.4532, 0.6433], ["O", 0.0485, 0.4814, 0.7399], ["Y", 0.388, 0.6025, 0.7644], ["O", 0.2612, 0.5773, 0.8285], ["O", 0.1853, 0.7995, 0.6067], ["Y", 0.9333, 0.933, 0.8983], ["O", 0.8152, 0.7847, 0.8736], ["O", 0.852, 0.6087, 0.5353], ["O", 0.1723, 0.2329, 0.4742], ["O", 0.7159, 0.8599, 0.7788], ["Y", 0.1496, 0.9186, 0.5344], ["O", 0.9197, 0.437, 0.8626], ["Y", 0.2626, 0.2508, 0.9331], ["Y", 0.7206, 0.3637, 0.8396], ["Y", 0.9634, 0.3638, 0.6307], ["O", 0.5254, 0.5113, 0.4792], ["O", 0.3594, 0.3731, 0.4525], ["O", 0.8844, 0.3706, 0.9889], ["Y", 0.9934, 0.2479, 0.5026], ["O", 0.5058, 0.4774, 0.8094], ["O", 0.9686, 0.4413, 0.4753], ["Al", 0.1911, 0.4787, 0.7087], ["O", 0.8644, 0.8708, 0.4546], ["Al", 0.9231, 0.9578, 0.7112], ["O", 0.5913, 0.3317, 0.8941], ["O", 0.4665, 0.2487, 0.5568], ["Al", 0.5753, 0.8511, 0.8075], ["O", 0.3725, 0.8608, 0.9895], ["O", 0.6158, 0.1265, 0.4517], ["O", 0.4909, 0.0564, 0.728], ["Y", 0.2867, 0.9575, 0.8897], ["O", 0.4532, 0.276, 0.9631], ["O", 0.0343, 0.9697, 0.6689], ["Y", 0.865, 0.6038, 0.8974], ["O", 0.0818, 0.3404, 0.5557], ["O", 0.4798, 0.9524, 0.9128], ["Al", 0.9562, 0.5999, 0.7115], ["Y", 0.8007, 0.8214, 0.5314], ["O", 0.8445, 0.0801, 0.7396], ["O", 0.0625, 0.7067, 0.6906], ["Y", 0.9494, 0.2676, 0.7428], ["Y", 0.4564, 0.463, 0.6727], ["O", 0.8058, 0.1763, 0.8687], ["Y", 0.7266, 0.5007, 0.4977], ["O", 0.3724, 0.1685, 0.8825], ["O", 0.8626, 0.541, 0.6707], ["O", 0.9772, 0.8669, 0.5595], ["Y", 0.9957, 0.2465, 0.8795], ["O", 0.0642, 0.1947, 0.6281], ["O", 0.544, 0.7006, 0.9586], ["O", 0.2242, 0.7976, 0.4868], ["O", 0.2783, 0.1246, 0.6583], ["O", 0.2998, 0.5943, 0.6906], ["Y", 0.5505, 0.4616, 0.9413], ["Y", 0.6389, 0.2985, 0.5969], ["Y", 0.1211, 0.0574, 0.7998], ["O", 0.8086, 0.8753, 0.6832], ["O", 0.8329, 0.2907, 0.6852], ["O", 0.616, 0.4871, 0.5565], ["O", 0.5312, 0.7358, 0.8429], ["O", 0.4695, 0.9162, 0.593], ["Y", 0.2513, 0.5703, 0.9008], ["Al", 0.1927, 0.7385, 0.8274], ["O", 0.7746, 0.7657, 0.6021], ["Y", 0.4878, 0.0442, 0.5407], ["O", 0.6194, 0.9652, 0.845]]}, "structure_after_r2scan": {"lattice_angstrom": [[10.88, 0.0, 0.0], [0.0, 10.88, 0.0], [0.0, 0.0, 31.397]], "sites_fractional": [["Si", 0.9719, 0.9828, 0.4368], ["Si", 0.2581, 0.2761, 0.4331], ["Si", 0.0207, 0.5162, 0.4313], ["Si", 0.2149, 0.7333, 0.4384], ["Si", 0.5125, 0.0275, 0.4352], ["Si", 0.7237, 0.2316, 0.4365], ["Si", 0.4717, 0.4723, 0.433], ["Si", 0.7668, 0.7714, 0.4326], ["Si", 0.1266, 0.3806, 0.3869], ["Si", 0.3699, 0.1297, 0.3918], ["Si", 0.1164, 0.875, 0.3926], ["Si", 0.3685, 0.6295, 0.3952], ["Si", 0.6184, 0.3706, 0.3904], ["Si", 0.8689, 0.1264, 0.3928], ["Si", 0.621, 0.8811, 0.3924], ["Si", 0.8733, 0.6263, 0.3906], ["Si", 0.9977, 0.2487, 0.3476], ["Si", 0.2474, 0.9988, 0.3486], ["Si", 0.999, 0.7501, 0.3464], ["Si", 0.2539, 0.5063, 0.3461], ["Si", 0.4964, 0.2469, 0.346], ["Si", 0.7486, 0.9999, 0.3471], ["Si", 0.4981, 0.7499, 0.3491], ["Si", 0.7475, 0.498, 0.3477], ["Si", 0.125, 0.125, 0.3032], ["Si", 0.375, 0.375, 0.3032], ["Si", 0.125, 0.625, 0.3032], ["Si", 0.375, 0.875, 0.3032], ["Si", 0.625, 0.125, 0.3032], ["Si", 0.875, 0.375, 0.3032], ["Si", 0.625, 0.625, 0.3032], ["Si", 0.875, 0.875, 0.3032], ["Si", 0.0, 0.0, 0.2599], ["Si", 0.25, 0.25, 0.2599], ["Si", 0.0, 0.5, 0.2599], ["Si", 0.25, 0.75, 0.2599], ["Si", 0.5, 0.0, 0.2599], ["Si", 0.75, 0.25, 0.2599], ["Si", 0.5, 0.5, 0.2599], ["Si", 0.75, 0.75, 0.2599], ["Si", 0.125, 0.375, 0.2166], ["Si", 0.375, 0.125, 0.2166], ["Si", 0.125, 0.875, 0.2166], ["Si", 0.375, 0.625, 0.2166], ["Si", 0.625, 0.375, 0.2166], ["Si", 0.875, 0.125, 0.2166], ["Si", 0.625, 0.875, 0.2166], ["Si", 0.875, 0.625, 0.2166], ["Si", 0.0, 0.25, 0.1733], ["Si", 0.25, 0.0, 0.1733], ["Si", 0.0, 0.75, 0.1733], ["Si", 0.25, 0.5, 0.1733], ["Si", 0.5, 0.25, 0.1733], ["Si", 0.75, 0.0, 0.1733], ["Si", 0.5, 0.75, 0.1733], ["Si", 0.75, 0.5, 0.1733], ["Si", 0.125, 0.125, 0.1299], ["Si", 0.375, 0.375, 0.1299], ["Si", 0.125, 0.625, 0.1299], ["Si", 0.375, 0.875, 0.1299], ["Si", 0.625, 0.125, 0.1299], ["Si", 0.875, 0.375, 0.1299], ["Si", 0.625, 0.625, 0.1299], ["Si", 0.875, 0.875, 0.1299], ["Si", 0.9998, 0.9978, 0.0833], ["Si", 0.2539, 0.2469, 0.0865], ["Si", 0.0024, 0.4992, 0.0882], ["Si", 0.2478, 0.7516, 0.0856], ["Si", 0.5059, 0.9945, 0.0873], ["Si", 0.7553, 0.2456, 0.0845], ["Si", 0.5024, 0.4975, 0.0856], ["Si", 0.7517, 0.7505, 0.0846], ["Si", 0.1245, 0.3718, 0.0453], ["Si", 0.383, 0.1197, 0.0449], ["Si", 0.1262, 0.8752, 0.0381], ["Si", 0.374, 0.6229, 0.0437], ["Si", 0.6333, 0.3769, 0.0413], ["Si", 0.8762, 0.1191, 0.0367], ["Si", 0.6241, 0.8723, 0.0396], ["Si", 0.8901, 0.6307, 0.0437], ["Si", 0.9899, 0.271, 0.9981], ["Si", 0.2811, 0.9808, 0.9993], ["Si", 0.0259, 0.7265, 0.9927], ["Si", 0.2275, 0.5153, 0.0033], ["Si", 0.5242, 0.2254, 0.0019], ["Si", 0.7242, 0.0138, 0.9928], ["Si", 0.4766, 0.7617, 0.9985], ["Si", 0.7925, 0.4857, 0.0024], ["O", 0.2696, 0.0589, 0.5688], ["Al", 0.1539, 0.8094, 0.7258], ["Y", 0.07, 0.5444, 0.5344], ["O", 0.0274, 0.262, 0.8102], ["O", 0.435, 0.5156, 0.8915], ["O", 0.119, 0.1593, 0.724], ["O", 0.7931, 0.3659, 0.7719], ["Y", 0.0805, 0.4731, 0.8186], ["O", 0.1168, 0.6194, 0.4525], ["O", 0.6727, 0.574, 0.8761], ["O", 0.9326, 0.97, 0.825], ["O", 0.7552, 0.9569, 0.9455], ["O", 0.1659, 0.3843, 0.8796], ["O", 0.7089, 0.9725, 0.5495], ["O", 0.0216, 0.8898, 0.7494], ["O", 0.6547, 0.1269, 0.6322], ["Y", 0.5818, 0.1395, 0.8953], ["Y", 0.7591, 0.0719, 0.811], ["O", 0.5505, 0.3021, 0.7046], ["Al", 0.1198, 0.1047, 0.6709], ["O", 0.8288, 0.3719, 0.5841], ["Y", 0.2318, 0.5859, 0.6198], ["Y", 0.4386, 0.4504, 0.5396], ["O", 0.2468, 0.0508, 0.9553], ["O", 0.3017, 0.1702, 0.7905], ["O", 0.2248, 0.9059, 0.8231], ["O", 0.7855, 0.293, 0.4789], ["Al", 0.5251, 0.587, 0.8527], ["O", 0.0529, 0.2408, 0.9523], ["Y", 0.2414, 0.2443, 0.5976], ["O", 0.5236, 0.8577, 0.6742], ["O", 0.2788, 0.9, 0.7057], ["O", 0.1583, 0.4142, 0.6585], ["O", 0.3836, 0.4126, 0.6113], ["Y", 0.6687, 0.927, 0.6195], ["Y", 0.6741, 0.1425, 0.6991], ["O", 0.6252, 0.1265, 0.9811], ["O", 0.0188, 0.0403, 0.4826], ["Y", 0.0146, 0.8001, 0.6219], ["O", 0.5999, 0.2218, 0.8254], ["O", 0.264, 0.5526, 0.551], ["O", 0.1013, 0.0794, 0.8787], ["Y", 0.8995, 0.7867, 0.8009], ["O", 0.0377, 0.6726, 0.835], ["O", 0.4853, 0.8112, 0.7611], ["O", 0.3168, 0.4012, 0.7396], ["Y", 0.7262, 0.4512, 0.7121], ["O", 0.281, 0.4502, 0.9605], ["O", 0.132, 0.6187, 0.9811], ["Y", 0.4096, 0.2975, 0.8255], ["O", 0.7215, 0.7086, 0.4765], ["O", 0.236, 0.76, 0.8858], ["O", 0.5673, 0.586, 0.7209], ["O", 0.2144, 0.7197, 0.7676], ["Y", 0.6147, 0.8283, 0.9043], ["O", 0.9668, 0.76, 0.9466], ["Al", 0.4361, 0.9091, 0.7189], ["O", 0.4488, 0.9836, 0.4787], ["O", 0.0348, 0.5908, 0.6018], ["Y", 0.338, 0.9359, 0.6282], ["O", 0.8437, 0.6587, 0.7433], ["Y", 0.6689, 0.7671, 0.7198], ["Y", 0.346, 0.1942, 0.7248], ["Y", 0.7858, 0.5722, 0.6016], ["O", 0.7541, 0.5498, 0.9576], ["O", 0.6442, 0.4705, 0.6436], ["O", 0.0565, 0.4846, 0.7384], ["Y", 0.3896, 0.6067, 0.7629], ["O", 0.2643, 0.5761, 0.8273], ["O", 0.2155, 0.7898, 0.6129], ["Y", 0.9227, 0.957, 0.8955], ["O", 0.814, 0.7944, 0.8726], ["O", 0.8668, 0.6129, 0.536], ["O", 0.1776, 0.233, 0.4734], ["O", 0.7148, 0.8606, 0.7808], ["Y", 0.1703, 0.9433, 0.5235], ["O", 0.909, 0.4483, 0.8624], ["Y", 0.2624, 0.2545, 0.9323], ["Y", 0.7118, 0.3934, 0.8366], ["Y", 0.9694, 0.362, 0.6323], ["O", 0.5381, 0.5079, 0.4774], ["O", 0.364, 0.3751, 0.4508], ["O", 0.8862, 0.3764, 0.9872], ["Y", 0.9973, 0.2536, 0.5015], ["O", 0.5209, 0.4852, 0.8096], ["O", 0.9753, 0.447, 0.4754], ["Al", 0.1991, 0.4717, 0.7084], ["O", 0.8703, 0.8744, 0.4523], ["Al", 0.9193, 0.966, 0.7124], ["O", 0.65, 0.3307, 0.9012], ["O", 0.5011, 0.2546, 0.5519], ["Al", 0.5704, 0.8559, 0.8077], ["O", 0.3673, 0.8614, 0.9869], ["O", 0.6206, 0.128, 0.4518], ["O", 0.4964, 0.0567, 0.7274], ["Y", 0.29, 0.957, 0.8899], ["O", 0.4601, 0.2836, 0.9599], ["O", 0.0265, 0.9715, 0.6687], ["Y", 0.8633, 0.6181, 0.9], ["O", 0.0872, 0.3415, 0.5551], ["O", 0.4811, 0.9628, 0.9133], ["Al", 0.9642, 0.6043, 0.7105], ["Y", 0.8294, 0.8224, 0.531], ["O", 0.8499, 0.0901, 0.7435], ["O", 0.0678, 0.7124, 0.6897], ["Y", 0.9531, 0.2715, 0.7439], ["Y", 0.4648, 0.4606, 0.6739], ["O", 0.8213, 0.1321, 0.8762], ["Y", 0.7383, 0.5059, 0.4985], ["O", 0.3814, 0.1877, 0.8816], ["O", 0.878, 0.5351, 0.6697], ["O", 0.0162, 0.8584, 0.5535], ["Y", 0.9886, 0.2565, 0.8815], ["O", 0.0665, 0.1911, 0.6282], ["O", 0.5317, 0.7017, 0.955], ["O", 0.2395, 0.8019, 0.4826], ["O", 0.2816, 0.1231, 0.6579], ["O", 0.3064, 0.5893, 0.6915], ["Y", 0.5706, 0.4664, 0.9387], ["Y", 0.6454, 0.3092, 0.5996], ["Y", 0.1213, 0.0637, 0.8032], ["O", 0.7806, 0.9157, 0.6878], ["O", 0.8357, 0.2887, 0.6851], ["O", 0.6282, 0.5005, 0.5567], ["O", 0.5159, 0.7441, 0.8434], ["O", 0.4914, 0.9278, 0.5882], ["Y", 0.2498, 0.5684, 0.9013], ["Al", 0.1978, 0.7406, 0.8271], ["O", 0.805, 0.7765, 0.6032], ["Y", 0.5254, 0.0541, 0.5373], ["O", 0.6111, 0.973, 0.8438]]}, "definitions": "The barrier for holes is the channel's valence edge less the insulator's, and that for electrons is the insulator's conduction edge less the channel's. By our own rule, the glass's valence edge passes over one filled level for every 20 anions, which in oxides usually puts it 0.2 to 0.7 eV under the highest, and with nitrogen can put it further. Its conduction edge passes over up to as many empty levels that are spread over fewer than ten atoms.", "run_times": ["r²SCAN and HSE06 on the channel's crystal in our DFT code (8 atoms): 26 s on 16 vCPUs (Intel Xeon).", "melt, quench and vibrations of the glass with PET-MAD, 6 runs (100 atoms): 1,628 to 1,835 s each on 4 vCPUs (AMD EPYC, Intel Xeon).", "r²SCAN relaxation of the glass in our DFT code, 6 runs (100 atoms): 88 to 340 s each on 16 vCPUs (AMD EPYC, Intel Xeon).", "levels of the glass in our DFT code, once with HSE06 and twice with dielectric-dependent PBE0, 6 runs (100 atoms): 212 to 380 s each on 16 vCPUs (AMD EPYC, Intel Xeon).", "melt and quench of the insulator on the channel with PET-MAD, 10 runs (219 atoms): 498 to 783 s each on 16 vCPUs (Intel Xeon).", "r²SCAN relaxation of the stack in our DFT code, 10 runs (219 atoms): 92 to 165 s each on 16 vCPUs (AMD EPYC, Intel Xeon)."]}